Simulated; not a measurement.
{"formula": "CdSb", "space_group": "Pbca", "property": "the gap's shift by zero-point motion and by warming, and its slope", "method": {"name": "the gap with temperature, starting from the crystal as relaxed in r²SCAN+rVV10", "program": "VASP 6.6.1; our DFT code; the learned potential PET-OMAD; the learned potential PET-MAD", "settings": {"functional": "r2SCAN"}, "run_in": "r²SCAN", "by_quantity": ["band gap: r²SCAN+rVV10's gap plus its shift to 300 K, by r²SCAN's harmonic phonons, and in part a learned potential's expansion of a structure that it relaxed and DFT didn't", "slope of the gap with temperature, zero-point shift of the gap: r²SCAN's harmonic phonons, and in part a learned potential's expansion of a structure that it relaxed and DFT didn't"], "in_general": "Second-order perturbation theory (Allen, Heine and Cardona, non-adiabatic) shifts the ground state's band edges by PBEsol's or r²SCAN's harmonic phonons, corrected for long polar waves. Thermal expansion comes from a learned potential, which relaxes the crystal itself, and its effect from the ground state's method. Anharmonicity, spin–orbit coupling and excitons are omitted. PBE's zero-point shifts mostly lie within 25% of measured ones (Miglio and others, 2020), and slopes are usually too gentle. A run that names no functional takes r²SCAN where the tool allows that for the crystal, and otherwise PBEsol. In our tests on 15 crystals, r²SCAN's zero-point shifts were 40% over measured ones at the median. PBEsol's shifts are ABINIT's or Quantum ESPRESSO 7.5's, with our own pseudopotentials. r²SCAN's are VASP's, from displaced supercells. Our scripts join the sums and work out α, the expansion, supercells' force constants and, outside ABINIT, the longest waves."}, "structure": {"cell": {"a": 6.495, "b": 8.283, "c": 8.573}, "sites": [["Cd", "8c", 0.0457, 0.1207, 0.1334], ["Sb", "8c", 0.1398, 0.574, 0.8966]], "relaxed_in": "r²SCAN+rVV10", "starting_structure": "a measured one from the Crystallography Open Database"}, "values": {"zero-point_shift_of_the_gap_with_r²SCAN's_phonons_in_meV": -25, "shift_of_the_gap_at_300_K_from_the_static_crystal's_with_r²SCAN's_phonons_in_meV": -124, "change_of_the_gap_with_temperature_near_300_K_with_r²SCAN's_phonons_in_meV/K": -0.377, "change_of_the_gap_with_temperature_near_300_K_at_a_fixed_lattice_with_r²SCAN's_phonons_in_meV/K": -0.292, "zero-point_shift_of_the_gap_at_a_fixed_lattice_with_r²SCAN's_phonons_in_meV": -22, "shift_of_the_gap_at_300_K_at_a_fixed_lattice_with_r²SCAN's_phonons_in_meV": -97, "band_gap_at_300_K_with_r²SCAN's_phonons_in_eV": 0.21, "Fröhlich_coupling_α_of_the_more_strongly_coupled_carrier_with_r²SCAN's_phonons": 0.3}, "notes_on_the_results": {"notes": ["The gap with temperature, by the non-adiabatic theory of Allen, Heine and Cardona in VASP, with r²SCAN's electrons and harmonic phonons in the ground state's own cell. Between the ground state's band edges this calculation has a gap of 0.34 eV.", "At a fixed lattice, zero-point motion moves the valence edge (at a point near k = (0.43, 0, 0)) by +7 meV and the conduction edge (at a point near k = (0.28, 0.23, 0.13)) by −15, and so the gap by −22. At 300 K these are +26, −71 and −97 meV.", "For comparison, the long-range field of polar phonons alone would bind a hole by 3 meV (α = 0.28, with ⟨√m⟩² = 0.23 electron masses), and an electron by 2 meV (α = 0.21, with ⟨√m⟩² = 0.15 electron masses). That is Fröhlich's αħω, with ε∞ = 20.4, ε₀ = 29.0 and a mean polar phonon of 11 meV. The Born charges and ε∞ are by perturbation theory in our DFT code, with r²SCAN.", "The phonons' mean energy is 12 meV. The atoms' root mean square displacements along one axis at 0 and 300 K are, in pm: Cd 4.9 and 14.8; Sb 4.1 and 11.8.", "The thermal expansion is by the quasi-harmonic approximation to first order, in the learned potential PET-OMAD, on a structure that the potential relaxed and DFT didn't. Put on the ground state's own cell, it changes the volume by +0.36% at 0 K and +1.36% at 300 K, by which temperature it has changed a by +0.93%, b by +0.79% and c by −0.36%. In r²SCAN+rVV10 that moves the gap by −4 and −27 meV, with a slope of −0.085 meV/K near 300 K. A second learned potential, PET-MAD, gives its own expansion, likewise of a structure that it relaxed, by which the gap in r²SCAN+rVV10 moves by −2 and −8 meV, with a slope of −0.027 meV/K. Such potentials' expansions are typically 10 to 20% off measurement, and they often err on which axis expands more.", "In all, the gap lies −25 meV from the static crystal's at 0 K, and −124 meV at 300 K. Near 300 K it changes by −0.377 meV/K: −0.292 by vibrations and −0.085 by expansion. With r²SCAN+rVV10's static gap of 0.33 eV, that leaves 0.21 eV at 300 K.", "The phonons were calculated in one supercell, of 64 atoms and with one wave vector for its electrons, and interpolated to a mesh of 14×10×10, with a correction for longer polar waves. Halving that mesh moves the shifts at 0 and 300 K by 8 and 2 meV, and the slope by 0.03 meV/K. Another valley lies close to the conduction edge, and may shift differently. The conduction edge's shift was taken 0.06 Å⁻¹ from it, at the nearest point that the sums' meshes hold, which makes it less sure. The gap is narrower than any on which the supercell's one wave vector has been tested, so that may screen the vibrations wrongly. Spin–orbit coupling is left out, which with Sb can change an edge and its shift."], "on_the_method": {"caveats": ["A second learned potential, PET-MAD, gives its own expansion, likewise of a structure that it relaxed, by which the gap in r²SCAN+rVV10 moves by −2 and −8 meV, with a slope of −0.027 meV/K. Such potentials' expansions are typically 10 to 20% off measurement, and they often err on which axis expands more."]}}, "run_times": {"this_calculation": ["Our DFT code, r²SCAN single point (16 atoms, 96 k-points): 25 s on 4 vCPUs (Intel Xeon).", "Our DFT code, r²SCAN DFPT permittivity and Born charges with their ground state (16 atoms, 96 k-points, 1,680-point k-mesh for the field's response in a reduced basis): 6.1 min on 32 vCPUs (AMD EPYC).", "The learned potential PET-OMAD, relaxation, and quasi-harmonic phonons in supercells (16-atom unit cell): 4.5 min on 4 vCPUs (AMD EPYC).", "Our DFT code, r²SCAN+rVV10 single point, 7 runs (16 atoms, 96 k-points): 12 to 91 s each on 16 vCPUs (Intel Xeon), summing to 3.7 min.", "Our DFT code, r²SCAN+rVV10 single point with band energies, 9 runs (16 atoms, 54 k-points): from 10 s (bands at 14 k-points) to 58 s (bands at 50 k-points) on 16 vCPUs, summing to 4.1 min.", "Our DFT code, r²SCAN+rVV10 single point with band energies, 2 runs (16 atoms, 54 k-points): 16 s (bands at 1 k-point) and 56 s (bands at 7 k-points) on 4 vCPUs.", "The learned potential PET-MAD, relaxation, and quasi-harmonic phonons in supercells (16-atom unit cell): 5.7 min on 4 vCPUs (AMD EPYC)."]}}